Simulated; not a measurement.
{"formula": "AsPO5", "space_group": "C2/c", "property": "band gap", "method": {"name": "HSE06, without phonons or spin–orbit coupling, but for the values that name the coupling", "program": "dft", "known_error": "In our tests on crystals other than halides to which it gave 4 to 6 eV, HSE06 missed 14 measured band gaps by 0.4 eV on average, nearly always too narrow, and 28 edges of absorption by as much, either way."}, "structure": {"cell": {"a": 6.379, "b": 7.843, "c": 6.536, "beta": 114.58}, "sites": [["As", "4a", 0, 0, 0], ["P", "4e", 0, 0.3256, 0.25], ["O", "4e", 0, 0.9145, 0.25], ["O", "8f", 0.1001, 0.2118, 0.1201], ["O", "8f", 0.1912, 0.439, 0.4137]], "relaxed_in": "r²SCAN", "starting_structure": "a calculated one from the Alexandria database"}, "values": {"band_gap_eV": 4.8, "gap_type": "direct", "valence_top_at": "Γ", "conduction_bottom_at": "Γ", "least_direct_gap_eV": 4.8, "band_gap_with_spin_orbit_eV": 4.8}, "ground_state": {"method": "r²SCAN", "program": "dft", "energy_above_hull_meV_per_atom": 14, "band_gap_eV": 3.56, "magnetic_order": "none"}, "notes_on_the_results": {"notes": ["Spin–orbit coupling doesn't change the gap in r²SCAN on this structure, and so is taken not to change HSE06's.", "The remaining notes are on the crystal's structure and ground state.", "The crystal lies 14 meV per atom above another structure of this formula, a measured one (COD 9012344) in space group P2_12_12_1."]}, "run_times": {"this_property": ["HSE06 single point with band energies (14 atoms, 45 k-points, bands at 6 k-points): 13 s on 16 vCPUs (AMD EPYC).", "r²SCAN+SOC single point with band energies (14 atoms, 84 k-points, with a search for the band edges over many further k-points): 16 s on 16 vCPUs (AMD EPYC).", "Together these used 7.7 vCPU-minutes.", "Of these, the runs added for a study of the band edges with spin–orbit coupling (methods run: r²SCAN+SOC) used 4.3 vCPU-minutes.", "A calculation may also rest on runs that weren't added for it."]}}